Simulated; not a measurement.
{"property": "XPS core-level shifts at a defect", "host": "zinc-blende BAs", "formula": "BAs", "space_group": "F-43m", "defect": "Sn on a site of B", "symbol": "Sn_B(+1)", "charge": 1, "series": ["Core-level shifts of the host's atoms around a guest on a site of B in zinc-blende BAs"], "method": "Every value is calculated by DFT, and not measured, in the plane-wave PAW program VASP 6.6.1. The cell has 216 sites, on a lattice from r²SCAN in our DFT code, with one mean-value k-point, a cutoff of 320 eV and the PAW files As_GW, B_GW and Sn_d. The start is the lowest state of this charge in an earlier search of many sites, shapes and spins, in r²SCAN and HSE06. Its relaxation is in the meta-GGA r²SCAN, as a closed shell. That state's bonds, charges and core levels are used to choose at most three atoms, within 5.5 Å of the defect. On that structure, r²SCAN, the screened hybrid HSE06 and the GGA PBEsol give each one's binding energy as the difference of two total energies (ΔSCF), without and with a whole core hole. Its electron leaves the cell, the valence electrons relax, and the atoms and the other core electrons are held. The hole has no spin, and there is no spin–orbit coupling. Such an energy holds a constant of the PAW file, so only its shift is given, from a reference in the same supercell. Our own code aligns each cell with the perfect one by its far atoms' core levels, and takes out the potential of a charged defect's images, as Kumagai and Oba's point charges (Phys. Rev. B 89, 195205) in the crystal's calculated static permittivity. The warm-ups start from neutral atoms' density, which in a charged cell draws a harmless warning from VASP's mixer (BRMIX).", "definitions": "A positive shift is to a higher binding energy. It's that between two peaks of one sample, with one Fermi level, in the limit of few defects. A defect that moves the Fermi level also moves all the peaks together, which isn't counted. A charged defect's own potential is counted, with no screening by free carriers or by a nearby defect of the other sign. The initial-state part is from the Kohn–Sham core level in the ground state, and the screening part is the rest, which is negative where the electrons screen the hole better than at the reference. The final state is the one that an SCF with a closed shell reached, and there are no satellites, widths or intensities. Few atoms lie beside a dilute defect, so a shift doesn't show that its peak could be seen. A small v is a vacancy.", "lab_check": "This method missed its lab check, whose mark was a mean miss of 25%. On 36 shifts of a host's atom with one or two known bonds changed, r²SCAN's mean miss was 0.63 eV, or 56% of the measured shifts' mean size (59% in HSE06 and 52% in PBEsol). Of the 34 that were measured at 0.3 eV or more, it gave 33 the right sign and 1 almost no shift, but it gave the smaller shift of Si–H in silicon the wrong sign. All are lines of O, C, Si, Ge or As, so no metal's line was checked, and none was measured at a lone defect in a bulk crystal. They are of the same bond at a surface, at an interface or in a film, where its strain, screening and charge differ. Our shift was too large in 13 of the 14 where our defect was charged (mostly O–H), and too small in 15 of the 22 where it was neutral. On 6 shifts between two forms of a guest, mostly in heavily doped or implanted samples, r²SCAN's mean miss was 2.55 eV (89%), with every sign right. Most of that miss is from two shifts in SiO₂ between forms of opposite charge, which it made about 2.5 times too large.", "known_error": "In our tests in r²SCAN, a cell about twice as large moved 35 shifts at 16 charged defects by a mean 0.02 eV (1.5% of their mean size) and at most 0.08, and 12 shifts at 6 neutral ones by a mean 0.04 eV (6%) and at most 0.15, at a deep defect in silicon. A cutoff of 600 eV with harder PAW files for the light elements moved 20 shifts by a mean 0.01 eV (0.7%). Like atoms' core levels in the perfect cells differ by up to 0.04 eV, and mostly by under 0.01, so a shift of under 0.1 eV means little. Searching 47 defects again, with three times the random moves, found a state that was over 0.1 eV lower at 5 of their 154 stable charges (3%), all in oxides.", "notes": ["Sn's own line isn't given, as this defect is the reference for Sn's other forms in this crystal.", "With one k-point, atoms that should be alike beside a deep defect in silicon can differ in their places and shifts, and the most shifted of them is the one given. This host has shown the same error.", "This PAW file for As freezes the shallow 3d shell that holds the hole, which can put its shifts off, above all beside O or F. ", "In our test on one pair of gas molecules, the frozen core of this PAW file for B made the B 1s shift 7% larger than all-electron ΔSCF's in PySCF."], "lines": [{"line": "As 3d", "atom": "As5", "which": "the As whose bonds the defect changes most, or one of several such, which is on or near a site of its own, 2.4 Å from the nearest part of the defect", "neighbours_in_r²SCAN": "3 B at 2.05 Å and 1 Sn at 2.43 Å", "against": "the line of As in the perfect crystal", "shift_eV": {"r²SCAN": 0.45, "HSE06": 0.47, "PBEsol": 0.45}, "agreement_between_methods": "The three methods agree on the sign. They span 0.02 eV, or 4% of their mean size.", "parts_in_r²SCAN_eV": {"initial_state": 0.54, "screening": -0.09}, "alignment_and_images_included_in_r²SCAN_eV": 0.37, "reference_sites_in_r²SCAN": [{"neighbours": "4 B at 2.07 Å"}]}, {"line": "B 1s", "atom": "B8", "which": "of the B at and around the defect, the one with the largest initial-state shift, which is on or near a site of its own, 3.5 Å from the nearest part of the defect", "neighbours_in_r²SCAN": "4 As at 2.05 to 2.08 Å", "against": "the line of B in the perfect crystal", "shift_eV": {"r²SCAN": 0.46, "HSE06": 0.47, "PBEsol": 0.44}, "agreement_between_methods": "The three methods agree on the sign. They span 0.03 eV, or 7% of their mean size.", "parts_in_r²SCAN_eV": {"initial_state": 0.47, "screening": -0.01}, "alignment_and_images_included_in_r²SCAN_eV": 0.37, "reference_sites_in_r²SCAN": [{"neighbours": "4 As at 2.07 Å"}]}], "structure_in_r²SCAN": {"shape": "One Sn lies on a 4-fold site of B, with 4 As at 2.43 Å.", "largest_force_eV_per_Å": 0.01, "triplet_above_the_closed_shell_at_this_structure_and_k_point_eV": 1.74, "nearest_and_most_shifted_atoms": {"columns": "atom, x, y and z (Å from the defect's middle), and initial-state shift (eV; As 3d and B 1s) from its own site in the perfect crystal, or for one of the defect's own atoms from its reference", "rows": ["Sn1 0.000 0.000 0.000 –", "As2 1.405 1.406 1.399 +0.53", "As3 1.405 -1.399 -1.405 +0.53", "As4 -1.399 1.406 -1.405 +0.53", "As5 -1.404 -1.404 1.404 +0.54", "B6 0.004 -2.456 2.456 +0.47", "B7 -2.456 -2.456 -0.004 +0.47", "B8 -2.456 0.005 2.456 +0.47", "B9 2.460 0.001 2.455 +0.46", "B10 2.461 -2.455 0.000 +0.46", "B11 0.000 -2.455 -2.461 +0.46", "B12 -2.455 0.001 -2.460 +0.46", "B13 -2.455 2.461 0.000 +0.46", "B14 0.000 2.461 2.456 +0.46", "B15 2.461 0.007 -2.460 +0.46", "B16 0.007 2.461 -2.460 +0.46"]}, "primitive_cell_Å": ["2.3922 -2.3922 0.0000", "-2.3922 0.0000 -2.3922", "2.3922 2.3922 0.0000"], "supercell_matrix": [[-3, 0, 3], [-3, 0, -3], [-3, -6, -3]], "nearest_image_Å": 14.4}, "run_times": ["r²SCAN relaxation in VASP, with core levels and a triplet's single point (216 atoms): 382 s on 16 vCPUs (AMD EPYC).", "r²SCAN relaxation of the perfect cell in VASP, with core levels (216 atoms): 388 s on 16 vCPUs (AMD EPYC).", "r²SCAN single point in VASP, and its Bader charges in critic2 (216 atoms): 219 s on 16 vCPUs (Intel Xeon).", "r²SCAN single points without a core hole and with each, in VASP, from a semilocal warm-up, 3 runs (216 atoms): 342 to 506 s each on 16 vCPUs (AMD EPYC, Intel Xeon).", "HSE06 single point without a core hole, in VASP, from a semilocal warm-up, 2 runs (216 atoms): 762 to 791 s each on 16 vCPUs (AMD EPYC, Intel Xeon).", "HSE06 single point with a core hole, in VASP, from a semilocal warm-up, 4 runs (216 atoms): 546 to 897 s each on 16 vCPUs (AMD EPYC, Intel Xeon).", "PBEsol single points without a core hole and with each, in VASP, from a semilocal warm-up, 3 runs (216 atoms): 157 to 267 s each on 16 vCPUs (AMD EPYC, Intel Xeon).", "PBEsol single point without a core hole, in VASP, from a semilocal warm-up (216 atoms): 89 s on 16 vCPUs (AMD EPYC)."]}